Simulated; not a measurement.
{"formula": "TlPrMo2O8", "space_group": "P4/nnc", "property": "effective masses", "method": {"name": "r²SCAN without spin–orbit coupling or phonons, as the bare bands' conductivity masses, averaged over each edge's carriers at 300 K", "program": "Our DFT code and BoltzTraP2 26.3.1", "known_error": "We have no test with 4f electrons in the core, and in our tests against HSE06 with spin–orbit coupling, r²SCAN's mean masses were 8% off for the electrons of 12 semiconductors and 13% off for the holes of nine, which were mostly too light."}, "notes": ["A carrier's mass is the harmonic mean over directions.", "The distance to the next band is the least at one k-point, among the states within 0.1 eV of the edge.", "Spin–orbit coupling on its heavy atoms can change the masses markedly.", "Real 4f levels, which are left out, can lie within the gap, and then take the place of a band edge.", "Coordinates of k are in the reciprocal axes of the conventional cell.", "The remaining notes are on the crystal's structure and ground state.", "Pr is calculated as trivalent, with its 4f electrons held in the core, so their moment and levels are left out. Its PAW file is pslibrary's, regenerated with an added f projector that was set by agreement with VASP.", "Pr's filled 4f level can really lie above the anions' bands, and narrow the gap greatly.", "The gap in r²SCAN is usually too narrow, unless a real 4f level lies inside it.", "The ground state's values with spin–orbit coupling are our DFT code's without it, plus the changes that VASP finds in r²SCAN, since our DFT code can't add it with our PAW files that hold 4f electrons in the core."], "structure": {"origin_choice": 2, "cell": {"a": 6.312, "c": 9.633}, "sites": [["Tl", "2a", 0.25, 0.25, 0.25], ["Pr", "2b", 0.25, 0.25, 0.75], ["Mo", "4d", 0.25, 0.75, 0], ["O", "16k", 0.0585, 0.6329, 0.1102]], "relaxed_in": "r²SCAN", "starting_structure": "a calculated one from the Materials Project"}, "values": {"electron_mass_mₑ": 1.6, "electron_masses_by_direction_mₑ": {"in the ab plane": 1.6, "along c": 1.6}, "electron_density_of_states_mass_mₑ": 2.2, "effective_density_of_conduction_states_at_300_K_per_cm3": 8.1e+19, "conduction_bottom_at": "near k = (0.5, 0.5, 0.25)", "distance_to_the_next_conduction_band_eV": 0.0, "hole_mass_mₑ": 2.4, "hole_masses_by_direction_mₑ": {"in the ab plane": 1.8, "along c": 9.1}, "hole_density_of_states_mass_mₑ": 4.7, "effective_density_of_valence_states_at_300_K_per_cm3": 2.5e+20, "valence_top_at": "A", "distance_to_the_next_valence_band_eV": 0.0}, "ground_state": {"method": "r²SCAN", "program": "our DFT code", "energy_above_hull_meV_per_atom": 0, "magnetic_order_without_4f_moments": "none"}, "notes_on_the_results": {"notes": ["Two bands meet at the valence top."]}, "run_times": {"this_property": ["Our DFT code, r²SCAN single point with band energies, 6 runs (24 atoms, 36 k-points): from 10 s (bands at 24 k-points) to 37 s (bands at 320 k-points) on 16 vCPUs (AMD EPYC), summing to 2.2 min.", "Our DFT code, r²SCAN single point with band energies (24 atoms, 36 k-points, bands at 2 k-points): 17 s on 4 vCPUs (AMD EPYC).", "BoltzTraP2, band interpolation and Boltzmann transport (24 atoms, 12 bands, 313 irreducible k-points): 9 s on 4 vCPUs (Intel Xeon).", "Together these used 37 vCPU-minutes."]}}